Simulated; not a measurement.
{"material": "amorphous Ta₄₇Ti₃₅La₁₈ oxide", "family": "optical oxide films and glasses", "design": {"base": "Ta", "second": "Ti", "second_percent": 35, "third": "La", "third_percent": 18, "fourth": null, "fourth_percent": 0}, "nominal_atomic_percent": {"La": 5.72, "O": 68.2, "Ta": 14.94, "Ti": 11.13}, "method": "One cell of this glass, which learned potentials quenched from the melt and DFT then relaxed. One cell's values scatter about the glass's. Springs kept the hot anions from pairing. So fast a quench leaves more disorder than a real glass has, and the composition may really crystallise or unmix. VASP then calculated the cells in r²SCAN+rVV10 at one k-point, without spin. A cell counts as relaxed if no force is over 0.15 eV/Å. A learned potential proposes how the ions follow a strain or a field, and directions in which it slides are pinned. That can leave one cell's modulus a fifth too high. The moduli are Voigt's averages, an upper bound. Neighbours are counted within 1.32 times the cation's usual distance to its three nearest anions, and their means are over the cations. The mean bond length averages each kind of bond's median. The formation energy is from the elements' crystals and molecules, whose runs had their own cutoff and k-meshes, with no correction. The electrons' responses are plain r²SCAN's. The spectrum is of independent electrons on a finer mesh, with the empty bands raised by HSE06's shift. Tauc's line is fitted where α is 30,000 to 200,000 per cm, and no gap is given where it ends well below the cells' lowest transitions. The index is at 633 nm, from ε∞ in a finite field, with that spectrum's dispersion.", "check_against_measurements": {"summary": "Against measurements on dense films and bulk glasses of oxides and oxynitrides, this method's mean error, and its root-mean-square error in a change, were: density 1% low and 5% (45 cases); Young's modulus 18% low and 21% (29 cases); index 1% high and 3% (34 cases); dielectric constant κ 3% low and 37% (76 cases); Tauc gap 13% low and 23% (31 cases, and 1 with no value). Over amorphous materials of all sorts, they were 1% high and 2% for 50 bond lengths, and 1% high and 13% for 53 coordination numbers. No formation energy or thermal conductivity was compared.", "properties": {"density": {"bar": "met", "least_change_taken_as_resolved": "12%"}, "Young's modulus": {"bar": "missed, with an error in a change of 21% (23% among films), against a bar of 11% and 64% for predicting no change", "least_change_taken_as_resolved": "26%"}, "refractive index": {"bar": "missed, with an error in a change of 4.1% among films, against a bar of 3.5% and 19% for predicting no change", "least_change_taken_as_resolved": "7%"}, "dielectric constant κ": {"bar": "missed, with an error in a change of 37% (45% among films), against a bar of 15% and 90% for predicting no change", "least_change_taken_as_resolved": "57%"}, "Tauc gap": {"bar": "missed, with an error in a change of 23%, against a bar of 9% and 39% for predicting no change", "least_change_taken_as_resolved": "26%"}, "mean bond length": {"bar": "missed, with an error in a change of 2.7% among films, against a bar of 2% and 22% for predicting no change", "least_change_taken_as_resolved": "4%"}, "mean coordination number": {"bar": "missed, with an error in a change of 13% (15% among films), against a bar of 10% and 69% for predicting no change", "least_change_taken_as_resolved": "17%"}}}, "atoms_in_the_cell": {"La": 6, "O": 66, "Ta": 14, "Ti": 11}, "density_g_per_cm3": 6.238, "youngs_modulus_gpa": 65.384, "mean_coordination": 5.871, "mean_bond_length_angstrom": 2.094, "formation_energy_ev_per_atom": -3.279, "static_dielectric_constant": 20.539, "refractive_index": 2.136, "tauc_gap_ev": 4.537, "bulk_modulus_gpa": 69.754, "shear_modulus_gpa": 24.329, "electronic_dielectric_constant": 4.371, "hse06_gap_between_levels_at_gamma_ev": 4.292, "failures": [], "structure_from_the_learned_potential": {"cubic_cell_side_angstrom": 10.996, "positions_angstrom": {"La": [[10.348, 3.587, 5.509], [2.738, 2.371, 3.684], [5.363, 2.85, 0.118], [7.935, 5.393, 9.967], [7.139, 2.826, 7.49], [9.944, 6.749, 2.606]], "O": [[1.07, 5.423, 5.776], [5.598, 5.685, 5.4], [6.293, 9.112, 1.355], [5.929, 8.727, 4.068], [5.971, 7.475, 10.364], [1.359, 10.637, 0.549], [0.852, 8.488, 10.043], [8.077, 3.99, 5.599], [2.09, 4.61, 3.343], [6.799, 3.487, 9.604], [5.005, 6.526, 2.126], [0.456, 2.048, 4.277], [4.314, 4.094, 2.324], [1.277, 7.686, 7.358], [0.487, 7.837, 4.586], [8.649, 8.494, 3.304], [9.877, 8.392, 7.217], [8.988, 1.64, 6.517], [9.491, 2.262, 0.6], [8.453, 7.831, 9.286], [9.576, 10.179, 5.033], [2.16, 1.104, 9.148], [7.739, 10.123, 6.753], [2.891, 6.871, 3.455], [2.879, 6.992, 0.335], [1.767, 9.993, 7.756], [3.611, 4.642, 0.036], [7.456, 5.922, 3.491], [10.238, 10.631, 8.501], [4.399, 9.826, 7.565], [6.951, 1.455, 1.763], [3.528, 6.797, 6.205], [3.753, 7.434, 8.584], [9.575, 6.051, 5.06], [3.707, 9.413, 10.41], [6.801, 4.593, 1.046], [9.255, 3.553, 8.476], [4.562, 1.002, 3.241], [0.731, 2.891, 10.265], [0.731, 2.849, 7.523], [5.83, 1.364, 5.725], [1.42, 10.507, 3.579], [10.352, 5.649, 7.695], [3.414, 3.9, 5.402], [0.948, 8.222, 1.925], [4.42, 4.96, 8.477], [5.231, 1.503, 8.39], [10.021, 4.314, 2.622], [0.315, 0.379, 6.194], [3.402, 9.079, 2.17], [6.731, 9.656, 9.298], [3.014, 1.235, 6.406], [6.967, 5.466, 7.464], [8.474, 7.219, 0.781], [10.128, 4.814, 10.625], [3.527, 1.533, 0.587], [5.992, 7.83, 7.716], [9.808, 0.514, 2.757], [6.402, 3.338, 3.605], [1.224, 5.157, 1.157], [8.617, 10.248, 0.325], [7.385, 0.021, 3.901], [1.166, 2.352, 1.641], [7.749, 7.696, 5.934], [1.603, 5.292, 9.071], [2.925, 9.117, 5.226]], "Ta": [[10.802, 6.859, 6.34], [5.116, 6.168, 7.254], [2.172, 8.853, 0.392], [6.191, 1.496, 3.791], [1.84, 1.365, 0.017], [8.674, 0.829, 1.372], [7.577, 8.632, 10.967], [1.907, 8.592, 3.584], [3.044, 5.487, 1.828], [10.912, 3.75, 1.107], [10.978, 4.069, 8.898], [7.758, 9.296, 4.634], [2.975, 8.613, 7.0], [7.534, 5.752, 5.378]], "Ti": [[5.111, 8.73, 9.366], [7.734, 8.551, 7.757], [3.136, 5.805, 9.693], [5.123, 8.353, 2.492], [2.72, 5.412, 4.982], [1.544, 1.115, 7.436], [4.671, 0.654, 7.029], [6.106, 4.94, 2.588], [10.963, 0.297, 4.243], [9.499, 10.993, 6.78], [0.252, 9.118, 8.444]]}}, "structure_relaxed_by_dft": {"cubic_cell_side_angstrom": 10.963, "positions_angstrom": {"La": [[10.331, 3.626, 5.391], [2.738, 2.335, 3.625], [5.34, 2.799, 0.026], [7.874, 5.395, 9.899], [7.145, 2.811, 7.391], [9.957, 6.716, 2.586]], "O": [[1.053, 5.418, 5.817], [5.567, 5.726, 5.347], [6.264, 9.133, 1.316], [5.916, 8.96, 4.066], [5.974, 7.445, 10.328], [1.366, 10.597, 0.527], [0.837, 8.431, 10.028], [8.043, 3.975, 5.482], [1.957, 4.576, 3.4], [6.761, 3.501, 9.496], [5.015, 6.586, 2.161], [0.472, 2.007, 4.288], [4.199, 4.137, 2.359], [1.275, 7.701, 7.354], [0.505, 7.856, 4.615], [8.608, 8.436, 3.328], [9.851, 8.426, 7.193], [9.055, 1.674, 6.459], [9.341, 2.183, 0.908], [8.435, 7.829, 9.234], [9.538, 10.209, 5.018], [2.228, 1.189, 9.136], [7.725, 10.138, 6.721], [2.846, 6.809, 3.434], [2.832, 6.936, 0.335], [1.83, 9.979, 7.832], [3.528, 4.582, 0.045], [7.415, 5.881, 3.442], [10.232, 10.647, 8.524], [4.439, 9.779, 7.55], [6.762, 1.486, 1.662], [3.495, 6.759, 6.201], [3.762, 7.404, 8.552], [9.535, 6.079, 5.055], [3.702, 9.364, 10.382], [6.679, 4.597, 1.002], [9.189, 3.566, 8.393], [4.505, 0.875, 3.27], [0.582, 2.798, 10.26], [0.727, 2.834, 7.503], [5.964, 1.194, 5.62], [1.552, 10.495, 3.599], [10.302, 5.68, 7.738], [3.42, 3.872, 5.393], [0.953, 8.214, 1.944], [4.408, 4.936, 8.467], [5.248, 1.484, 8.262], [9.969, 4.291, 2.722], [0.385, 0.288, 6.215], [3.402, 9.034, 2.153], [6.717, 9.65, 9.276], [3.058, 1.206, 6.359], [6.964, 5.443, 7.375], [8.473, 7.207, 0.778], [10.012, 4.724, 10.632], [3.486, 1.572, 0.699], [6.003, 7.791, 7.696], [10.027, 0.268, 2.66], [6.238, 3.308, 3.583], [1.109, 5.123, 1.188], [8.555, 10.243, 0.359], [7.602, 0.12, 3.518], [1.129, 2.348, 1.659], [7.719, 7.736, 5.863], [1.56, 5.234, 9.072], [2.996, 9.073, 5.222]], "Ta": [[10.77, 6.859, 6.357], [5.099, 6.146, 7.225], [2.153, 8.815, 0.412], [6.154, 1.461, 3.651], [1.82, 1.374, 0.038], [8.534, 0.664, 1.622], [7.561, 8.605, 10.914], [1.948, 8.583, 3.61], [2.891, 5.46, 1.832], [10.731, 3.638, 1.151], [10.913, 4.029, 8.87], [7.761, 9.345, 4.609], [2.984, 8.577, 7.009], [7.518, 5.756, 5.328]], "Ti": [[5.097, 8.72, 9.333], [7.73, 8.554, 7.698], [3.108, 5.746, 9.678], [5.138, 8.395, 2.492], [2.692, 5.37, 4.974], [1.603, 1.128, 7.424], [4.732, 0.591, 6.908], [6.01, 4.96, 2.557], [0.036, 0.255, 4.222], [9.53, 0.032, 6.782], [0.276, 9.129, 8.448]]}}, "run_times": ["melt and quench on the learned potential PET-MAD-S 1.6 (with VASP's single points, to correct its pressure), 6 runs (97 to 104 atoms): 7,030 to 12,068 s each on 4 vCPUs (AMD EPYC, Intel Xeon).", "r²SCAN+rVV10 relaxation in VASP, 6 runs (97 to 104 atoms): 519 to 5,368 s each on 16 vCPUs (AMD EPYC, Intel Xeon).", "r²SCAN response to a field in VASP, 4 runs (97 to 104 atoms): 2,402 to 3,969 s each on 16 vCPUs (AMD EPYC).", "r²SCAN+rVV10 force constants in VASP, 4 runs (97 to 104 atoms): 680 to 1,112 s each on 16 vCPUs (AMD EPYC, Intel Xeon).", "r²SCAN+rVV10 elastic constants in VASP, 6 runs (97 to 104 atoms): 1,180 to 3,458 s each on 16 vCPUs (AMD EPYC).", "HSE06 levels in VASP, 4 runs (97 to 104 atoms): 374 to 431 s each on 16 vCPUs (AMD EPYC).", "r²SCAN optical spectrum in VASP, 4 runs (97 to 104 atoms): 831 to 1,549 s each on 16 vCPUs (AMD EPYC, Intel Xeon)."]}